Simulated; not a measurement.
{"formula": "K3Tl2CaO6", "space_group": "C2/m", "property": "band gap", "method": {"name": "HSE06, without phonons or spin–orbit coupling, but for the values that name the coupling", "program": "dft", "known_error": "We have no test on such magnets, and in our tests on 44 magnetic insulators of 3d metals HSE06 missed the measured gap by 0.7 eV on average."}, "notes": ["The least direct gap is taken within one spin.", "HSE06's band edges were sought on its k-mesh, at points where the ground state's bands lie at or near their edges, and where its own levels pointed to a narrower gap. So a place that symmetry doesn't fix is usually taken from those bands, and is only rough.", "That is with the moments along c, and is only an estimate, since a magnet's band edges may be other states in the two methods.", "Coordinates of k are in the reciprocal axes of the conventional cell.", "The remaining notes are on the crystal's structure and ground state.", "r²SCAN can choose the wrong magnetic order, or give one to a crystal that really has none."], "caution": "The crystal's structure or ground state is in some doubt; see the notes after the results.", "structure": {"cell": {"a": 6.067, "b": 10.164, "c": 6.502, "beta": 108.83}, "sites": [["K", "2a", 0, 0, 0], ["K", "4g", 0, 0.3353, 0], ["Tl", "4h", 0, 0.1698, 0.5], ["Ca", "2d", 0, 0.5, 0.5], ["O", "4i", 0.2146, 0, 0.69], ["O", "8j", 0.2308, 0.3263, 0.6999]], "relaxed_in": "r²SCAN", "starting_structure": "a calculated one from the Alexandria database"}, "values": {"band_gap_eV": 0.57, "gap_type": "indirect, but nearly direct", "valence_top_at": "zone-boundary point k = (0.5, 0.5, 0)", "conduction_bottom_at": "near k = (0, 0.5, 0.5)", "least_direct_gap_eV": 0.58, "least_direct_gap_at": "zone-boundary point k = (0.5, 0.5, 0)", "band_gap_with_spin_orbit_eV": 0.57, "sizes_of_the_largest_moments_within_atomic_spheres_μB": {"O": 0.26}}, "ground_state": {"method": "r²SCAN", "program": "dft", "energy_above_hull_meV_per_atom": 64, "band_gap_eV": 0.12, "band_gap_with_spin_orbit_eV": 0.12, "magnetic_order": "ferromagnetic", "kind_of_order_is_decided_in_this_method": false}, "notes_on_the_results": {"notes": ["Both edges belong to the minority spin.", "Spin–orbit coupling doesn't change the gap in r²SCAN on this structure, and so is taken not to change HSE06's.", "The coupling changes the ground state's gap by at most a third, and on average narrows its direct gaps by under a third of the least one, so the bands are taken not to be inverted by it.", "The remaining notes are on the crystal's structure and ground state.", "The magnetic order is undecided, since the lowest states are too close to rank with confidence.", "The gap depends on the order: in r²SCAN and on the same k-points, another state, with opposed spins and no net moment, has a gap that is 0.13 eV wider."]}, "run_times": {"this_property": ["HSE06 single point with band energies, 2 runs (12 atoms, 36 k-points, spin-polarised): 34 s (bands at 7 k-points) and 47 s (bands at 9 k-points) on 16 vCPUs (Intel Xeon)."]}}